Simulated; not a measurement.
{"formula": "CrMnIr6", "space_group": "P4/mmm", "property": "optical response and colour of a metal", "method": {"name": "r²SCAN", "program": "dft", "known_error": "In our tests on 21 metals, its reflectance near 633 nm missed the measured one by 4 percentage points in the median, but by 19 to 28 in copper, TiN and AuAl₂, and in an earlier test by 38 in VN."}, "notes": ["The spectrum is that of independent particles, without local fields or spin–orbit coupling. The free electrons' damping isn't calculated, but taken as 0.1 eV. The transitions between bands are smeared by 0.1 eV, and their lifetimes, which would smooth peaks and dips, are left out.", "A reflectance is a flat surface's at normal incidence, and the colour is that of its mirror reflection in daylight. They and ε are means over polarisations. The film is free-standing and has that mean ε, and the sunlight is AM1.5G. The sphere is far smaller than the wavelength, and a value for a range is a mean over photon energy. The dip is the lowest clear local minimum from 390 to 750 nm, and its place is only rough.", "These are the figures of the magnetic order that is given, and can change much with that order. The plasma energy and colour can be far off if the moments are false.", "The lowest plasmon is taken as the first energy at which ε₁ rises through zero with an ε₂ under 2, or under 5 if that zero is sharp.", "The remaining notes are on the crystal's structure and ground state.", "r²SCAN puts the magnetic metals Cr, Fe and Co too low in energy beside many of their compounds, so one that has been made can seem unstable, most of all where that element is among its competing phases.", "r²SCAN can give a metal moments that are too large, or that the real one lacks, and can choose the wrong order."], "structure": {"cell": {"a": 5.388, "c": 3.808}, "sites": [["Cr", "1a", 0, 0, 0], ["Mn", "1c", 0.5, 0.5, 0], ["Ir", "2f", 0, 0.5, 0], ["Ir", "4k", 0.2477, 0.2477, 0.5]], "relaxed_in": "r²SCAN", "starting_structure": "a calculated one from the Alexandria database"}, "values": {"unscreened_plasma_energy_of_free_electrons_eV": 5.87, "least_unscreened_plasma_energy_over_polarisations_eV": 5.46, "polarisation_of_plasmon_and_onset": "across c", "lowest_plasmon_eV": null, "interband_onset_eV": null, "reflectance_percent": {"450 nm": 68, "550 nm": 65, "633 nm": 63, "650 nm": 62}, "permittivity_at_633_nm": {"ε1": 5.6, "ε2": 42}, "dip_in_reflectance": {"wavelength_nm": 690, "reflectance_percent": 60}, "interband_ε2": {"0.5 eV": 125, "0.75 eV": 72, "1 eV": 55, "1.25 eV": 52, "1.5 eV": 36, "2 eV": 43, "3 eV": 30, "5 eV": 7.5}, "colour_CIELAB": {"L*": 85, "a*": 0, "b*": -2, "C*": 2}, "sunlight_absorbed_by_an_opaque_piece_percent": 30, "daylight_through_a_10_nm_film_percent": 9, "width_of_hyperbolic_range_eV": 0.0, "absorption_of_a_small_sphere_in_water_um2_per_um3": {"400 to 700 nm": 6.9, "700 to 1350 nm": 3.3}, "mean_interband_ε2_from_800_to_2500_nm": 61}, "ground_state": {"method": "r²SCAN", "program": "dft", "energy_above_hull_meV_per_atom": 5, "magnetic_order": "ferromagnetic"}, "notes_on_the_results": {"notes": ["The free electrons' plasma energy is 5.87 eV (6.1 across c and 5.5 along c). The plasmon is given for light polarised across c, where the crystal conducts best. That polarisation's ε₁ first rises through zero at 1.72 eV, but with an ε₂ of 32 that is too damped to count as a plasmon. That polarisation has no plasmon up to 24 eV.", "Up to 8 eV, the mean ε₂ of the transitions between bands has a local peak of 43 at 2.1 eV. For light polarised across c, the ε₂ of the transitions between bands is already over 1 at 0.3 eV, the lowest energy that is looked at, so no onset is given.", "Between 0.5 and 5 eV, a small sphere of it in water absorbs with its most prominent peak at 1.72 eV, where its cross-section for each volume is 5.8 μm² per μm³ and ε is −0.53 + 31i for the polarisation that absorbs most. By 5 eV that cross-section has risen further, to 47. The sphere's plasmon needs ε₁ near −3.5 and a small ε₂."]}, "run_times": {"this_property": ["r²SCAN single point with independent-particle optics (8 atoms, 784 k-points, 75 empty bands, k·p interpolation between the k-points, spin-polarised): 63 min on 4 vCPUs (AMD EPYC)."]}}